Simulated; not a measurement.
{"formula": "YAl3N4", "space_group": "Cm", "property": "a dopant's or impurity's charge states, levels and formation energy", "of": {"defect": "interstitial Mo"}, "series": ["Guests between the atoms in YAl3N4 (Cm)", "Mo between the atoms in different crystals"], "results": {"r²SCAN": {"method": {"name": "r²SCAN supercell at one k-point, searched from several starting structures in PBEsol, corrected for its size, and set against HSE06's band edges", "program": "VASP 6.6.1 for the supercells and the alignment of the band edges, and our DFT code for the host's permittivities, gap in HSE06 and competing phases, with our own scripts for the search, the relaxations and the size correction", "known_error": "As it's run here, against 10 measured levels of interstitials (all in Si or Ge), this method was 0.08 eV off on average, or 7% of the gap (18% at worst), where guessing mid-gap is 27% off. Any that it didn't find in the gap (2) count as at its edge. That passed our mark. As it's run here, against 33 measured levels of 4d and 5d metals on a site (21 in Si or Ge), this method was 0.18 eV off on average, or 14% of the gap (35% at worst), and mostly too high, where guessing mid-gap is 26% off. Any that it didn't find in the gap (5) count as at its edge. That passed our mark. The tests of the method as it's run here weren't blind: the calculation, and our rules for which values count, were refined after results on those cases had been seen, though nothing was fitted to them. Formation energies were checked only for 8 interstitial 3d metals in Si, and were 0.43 eV (16%) from measured ones on average, and mostly too low.", "formation_energies": "They are VASP's, and aren't shifted to our DFT code's, since no repeat in that code gave one. Only one of the host's elements is set by our DFT code's formation energy of the host. VASP's PAW files here are lighter, and on 247 binary compounds such files' formation energies differed from our DFT code's by 2% on average, but by up to 0.6 eV an ion in oxides."}, "values": {"stable_charges": null, "transition_levels": null, "formation_energy_with_fermi_level_at_valence_band_top_eV": null, "formation_energy_with_fermi_level_in_mid_gap_eV": null}}, "HSE06": {"method": {"name": "HSE06 supercell at one k-point, with the atoms relaxed from where r²SCAN left them after a search in PBEsol, and corrected for its size", "program": "Our DFT code, after the semilocal runs in VASP 6.6.1, with our own scripts for the search, the relaxations and the size correction", "known_error": "As it's run here, against 9 measured levels of interstitials (all in Si or Ge), this method was 0.13 eV off on average, or 12% of the gap (28% at worst), where guessing mid-gap is 26% off. Any that it didn't find in the gap (2) count as at its edge. That missed our pass mark, since it lacked over a fifth of the levels. It gave no value for 1 more. As it's run here, against 33 measured levels of 4d and 5d metals on a site (21 in Si or Ge), this method was 0.12 eV off on average, or 10% of the gap (32% at worst), and mostly too high, where guessing mid-gap is 26% off. Any that it didn't find in the gap (6) count as at its edge. That passed our mark. The tests of the method as it's run here weren't blind: the calculation, and our rules for which values count, were refined after results on those cases had been seen, though nothing was fitted to them."}, "values": {"stable_charges": null, "transition_levels": null}}, "DD-RSH-CAM": {"method": {"name": "DD-RSH-CAM supercell at one k-point, with the atoms relaxed from where r²SCAN left them after a search in PBEsol, and corrected for its size", "program": "Our DFT code, after the semilocal runs in VASP 6.6.1, with our own scripts for the search, the relaxations and the size correction", "known_error": "As it's run here, against 9 measured levels of interstitials (all in Si or Ge), this method was 0.23 eV off on average, or 20% of the gap (54% at worst), and mostly too high, where guessing mid-gap is 26% off. Any that it didn't find in the gap (2) count as at its edge. That missed our pass mark, since it lacked over a fifth of the levels. It gave no value for 1 more. As it's run here, against 31 measured levels of 4d and 5d metals on a site (21 in Si or Ge), this method was 0.17 eV off on average, or 13% of the gap (32% at worst), and mostly too high, where guessing mid-gap is 25% off. Any that it didn't find in the gap (6) count as at its edge. That passed our mark. It gave no value for 2 more. The tests of the method as it's run here weren't blind: the calculation, and our rules for which values count, were refined after results on those cases had been seen, though nothing was fitted to them."}, "values": {"stable_charges": null, "transition_levels": null}}}, "explaining_quantities": {"about": "These are for the first supercell, and the charges that came out stable, except those whose energy is only an estimate. Each functional relaxes from the last one's structure, and stops once it's predicted to gain under 8 meV more (16 in r²SCAN, after its first step), so distances may be a few hundredths of an Å off its own minimum, or still the last one's. One k-point can split bonds that should be equal, by as much as 6% for a soft centre in a narrow gap, and so a splitting of that size doesn't show a real distortion. A guest's move off its site may be false too. Orbitals are Kohn–Sham ones at the supercell's one k-point, which misses the band edges, and count from that functional's own valence-band top with no correction for the cell's charge, so they aren't transition levels. The nearest atoms needn't all be bonded.", "host_band_edges_on_r²SCAN's_structure_with_the_mean_potentials_aligned": {"r²SCAN": {"valence_band_top_eV": 0.0, "conduction_band_bottom_eV": 2.99}, "HSE06": {"valence_band_top_eV": -0.67, "conduction_band_bottom_eV": 3.04}}, "r²SCAN": {"moments_and_shares": "within VASP's atomic spheres", "by_charge": {"+6": {"is_settled": false, "nearest_atoms_Å": {"N": [1.83, 1.91, 1.95, 1.99, 2.28]}, "largest_move_of_a_host_atom_Å": 1.87, "the_cell's_moment_μB": 0, "highest_filled_orbital": {"eV": -0.1, "percent_on_the_guest": 0}, "lowest_empty_orbital": {"eV": 1.69, "percent_on_the_guest": 62}}, "+5": {"is_settled": false, "nearest_atoms_Å": {"N": [1.85, 1.89, 1.98, 2.1]}, "largest_move_of_a_host_atom_Å": 1.98, "the_cell's_moment_μB": 1, "moment_on_the_guest_μB": 0.67, "highest_filled_orbital": {"eV": 0.86, "percent_on_the_guest": 59}, "lowest_empty_orbital": {"eV": 1.9, "percent_on_the_guest": 70}}, "+4": {"is_settled": false, "nearest_atoms_Å": {"N": [1.86, 1.89, 2.13, 2.28]}, "largest_move_of_a_host_atom_Å": 1.9, "the_cell's_moment_μB": 0, "highest_filled_orbital": {"eV": 1.32, "percent_on_the_guest": 67}, "lowest_empty_orbital": {"eV": 2.45, "percent_on_the_guest": 72}}, "+3": {"is_settled": false, "nearest_atoms_Å": {"N": [2.18, 2.19, 2.36, 2.44, 2.45], "Y": [2.68], "Al": [2.7, 2.71, 2.72]}, "largest_move_of_a_host_atom_Å": 1.04, "the_cell's_moment_μB": 3, "moment_on_the_guest_μB": 2.29, "highest_filled_orbital": {"eV": 0.65, "percent_on_the_guest": 68}, "lowest_empty_orbital": {"eV": 2.06, "percent_on_the_guest": 68}}, "+2": {"is_settled": false, "nearest_atoms_Å": {"N": [2.28, 2.29, 2.44, 2.49, 2.51], "Al": [2.63, 2.68, 2.7], "Y": [2.64]}, "largest_move_of_a_host_atom_Å": 1.07, "the_cell's_moment_μB": 2, "moment_on_the_guest_μB": 1.57, "highest_filled_orbital": {"eV": 1.47, "percent_on_the_guest": 66}, "lowest_empty_orbital": {"eV": 2.35, "percent_on_the_guest": 75}}, "+1": {"is_settled": false, "nearest_atoms_Å": {"N": [2.34, 2.35, 2.38, 2.49, 2.51, 2.51], "Y": [2.58], "Al": [2.63, 2.64, 2.64, 2.92, 2.93]}, "largest_move_of_a_host_atom_Å": 1.06, "the_cell's_moment_μB": 1, "highest_filled_orbital": {"eV": 1.75, "percent_on_the_guest": 75}, "lowest_empty_orbital": {"eV": 2.85, "percent_on_the_guest": 64}}, "-1": {"is_settled": false, "nearest_atoms_Å": {"N": [1.9, 2.38, 2.53], "Al": [2.35]}, "largest_move_of_a_host_atom_Å": 1.07, "the_cell's_moment_μB": 1, "moment_on_the_guest_μB": 0.64, "highest_filled_orbital": {"percent_on_the_guest": 75}, "lowest_empty_orbital": {"eV": 2.81, "percent_on_the_guest": 52}}}}, "HSE06": {"moments_and_shares": "Hirshfeld's and Voronoi's, in our DFT code", "by_charge": {"+5": {"is_settled": false, "nearest_atoms_Å": {"N": [1.84, 1.87, 1.98, 2.07]}, "largest_move_of_a_host_atom_Å": 1.98, "the_cell's_moment_μB": 1, "moment_on_the_guest_μB": 0.65, "highest_filled_orbital": {"eV": 0.92, "percent_on_the_guest": 43}, "lowest_empty_orbital": {"eV": 3.0, "percent_on_the_guest": 41}}, "+4": {"is_settled": false, "nearest_atoms_Å": {"N": [1.87, 1.98, 2.0, 2.2]}, "largest_move_of_a_host_atom_Å": 1.91, "the_cell's_moment_μB": 2, "moment_on_the_guest_μB": 1.43, "highest_filled_orbital": {"eV": 1.22, "percent_on_the_guest": 51}, "lowest_empty_orbital": {"eV": 3.37, "percent_on_the_guest": 40}}, "+3": {"is_settled": false, "nearest_atoms_Å": {"N": [2.16, 2.17, 2.23, 2.33, 2.43, 2.44], "Y": [2.68]}, "largest_move_of_a_host_atom_Å": 1.04, "the_cell's_moment_μB": 3, "moment_on_the_guest_μB": 2.19, "highest_filled_orbital": {"eV": 0.68, "percent_on_the_guest": 52}, "lowest_empty_orbital": {"eV": 3.12, "percent_on_the_guest": 50}}, "+2": {"is_settled": false, "nearest_atoms_Å": {"N": [2.27, 2.28, 2.41, 2.48, 2.5], "Y": [2.63], "Al": [2.64, 2.69, 2.71]}, "largest_move_of_a_host_atom_Å": 1.07, "the_cell's_moment_μB": 2, "moment_on_the_guest_μB": 1.51, "highest_filled_orbital": {"eV": 1.64, "percent_on_the_guest": 55}, "lowest_empty_orbital": {"eV": 3.46, "percent_on_the_guest": 48}}, "+1": {"is_settled": false, "nearest_atoms_Å": {"N": [2.33, 2.34, 2.37, 2.48, 2.49, 2.49], "Y": [2.58], "Al": [2.64, 2.65, 2.65, 2.91, 2.92]}, "largest_move_of_a_host_atom_Å": 1.06, "the_cell's_moment_μB": 1, "moment_on_the_guest_μB": 0.77, "highest_filled_orbital": {"eV": 2.01, "percent_on_the_guest": 58}, "lowest_empty_orbital": {"eV": 3.95, "percent_on_the_guest": 35}}, "-1": {"is_settled": false, "nearest_atoms_Å": {"N": [1.89, 2.37, 2.53], "Al": [2.35]}, "largest_move_of_a_host_atom_Å": 1.08, "the_cell's_moment_μB": 1, "moment_on_the_guest_μB": 0.63, "highest_filled_orbital": {"eV": 1.87, "percent_on_the_guest": 42}, "lowest_empty_orbital": {"eV": 3.64, "percent_on_the_guest": 30}}}}}, "structure": {"host": {"relaxed_in": "r²SCAN", "relaxed_by": "our DFT code", "cell": {"a": 11.845, "b": 3.271, "c": 5.736, "beta": 118.34}, "sites": [["Y", "2a", 0, 0, 0], ["Al", "2a", 0.2359, 0, 0.8852], ["Al", "2a", 0.4979, 0, 0.4855], ["Al", "2a", 0.7508, 0, 0.414], ["N", "2a", 0.053, 0, 0.6809], ["N", "2a", 0.3036, 0, 0.2896], ["N", "2a", 0.5731, 0, 0.2669], ["N", "2a", 0.7878, 0, 0.784]], "starting_structure": "an ordered model of a disordered alloy, made by putting other elements into a structure from the Materials Project or the Crystallography Open Database and relaxing it with the learned potential PET-OMat"}, "defect_in_r²SCAN": {"supercell_vectors_Å": [[0.0, -9.812, 0.0], [9.133, 0.0, 5.029], [-8.634, -4.906, 5.067]], "the_16_nearest_atoms_from_the_guest_by_charge_Å": {"+6, not settled": [["N", -1.23, 1.09, 0.82], ["N", 1.45, 0.98, -0.77], ["N", 1.15, -0.4, 1.52], ["N", -0.45, -0.55, -1.86], ["N", -1.22, -1.68, 0.94], ["Al", 1.43, -0.54, -2.29], ["Al", 0.92, 1.43, 2.17], ["Al", 0.45, -2.1, 1.87], ["Al", -0.45, 1.29, -2.74], ["Al", 1.16, 2.97, -0.73], ["Y", -3.23, -0.38, 0.67], ["N", -0.41, 2.91, -1.79], ["Al", -1.87, 1.32, 2.6], ["N", 1.18, 3.06, 1.23], ["Y", -1.96, 2.91, -0.23], ["N", 2.46, -2.04, -1.61]], "+5, not settled": [["N", -0.24, 1.6, -0.91], ["N", -0.3, -1.69, -0.8], ["N", 1.77, -0.04, 0.89], ["N", -1.36, -0.22, 1.59], ["Al", -2.31, -1.4, 0.18], ["Y", 0.69, -0.08, 2.93], ["Al", 0.33, 1.59, -2.84], ["Al", 0.3, -1.7, -2.8], ["Al", 2.7, -1.72, 0.76], ["Al", 2.8, 1.57, 0.83], ["Al", -0.92, 3.23, 0.01], ["N", 1.2, -0.06, -3.14], ["N", -3.3, -0.36, -1.03], ["Y", -2.55, 1.48, -1.98], ["Al", -0.78, -3.48, 0.05], ["Al", -2.31, 1.55, 2.32]], "+4, not settled": [["N", -0.26, 1.64, -0.85], ["N", -0.2, -1.72, -0.75], ["N", 1.82, -0.03, 1.1], ["N", -1.45, -0.22, 1.75], ["Al", -2.31, -1.27, 0.3], ["Y", 0.55, -0.05, 2.94], ["Al", 0.32, 1.61, -2.76], ["Al", 0.31, -1.69, -2.72], ["Al", 2.7, -1.67, 0.86], ["N", 1.2, -0.04, -3.06], ["Al", 2.78, 1.57, 0.93], ["Al", -0.93, 3.25, 0.1], ["N", -3.34, -0.29, -0.93], ["Al", -0.78, -3.43, 0.14], ["Y", -2.56, 1.53, -1.89], ["Y", 3.13, -0.02, -1.92]], "+3, not settled": [["N", -1.59, 1.49, -0.16], ["N", -1.59, -1.49, -0.16], ["N", 0.74, -0.01, 2.12], ["N", -0.08, 0.0, -2.36], ["N", 1.94, 1.48, -0.08], ["N", 1.94, -1.5, -0.07], ["Y", 2.12, -0.01, -1.63], ["Al", 1.32, 1.73, 1.6], ["Al", 1.32, -1.74, 1.6], ["Al", -2.65, 0.0, 0.62], ["Al", -1.11, 1.66, -2.11], ["Al", -1.11, -1.66, -2.11], ["Y", -1.0, 0.0, 3.5], ["Y", 1.68, 3.23, -1.34], ["N", -2.99, 0.0, 2.48], ["Y", 1.68, -3.24, -1.34]], "+2, not settled": [["N", -1.63, 1.53, -0.27], ["N", -1.65, -1.55, -0.27], ["N", 0.82, -0.02, 2.13], ["N", -0.1, -0.01, -2.44], ["N", 1.98, 1.5, -0.1], ["N", 1.98, -1.53, -0.1], ["Al", -2.56, -0.02, 0.58], ["Y", 2.08, -0.02, -1.63], ["Al", 1.35, 1.7, 1.57], ["Al", 1.35, -1.74, 1.57], ["Al", -1.1, 1.65, -2.16], ["Al", -1.1, -1.67, -2.15], ["Y", -0.98, -0.02, 3.39], ["N", -3.0, -0.01, 2.44], ["Y", 1.69, 3.21, -1.39], ["Y", 1.69, -3.25, -1.39]], "+1, not settled": [["N", -1.73, -1.56, -0.29], ["N", -1.73, 1.56, -0.29], ["N", 0.83, -0.01, 2.23], ["N", 1.99, 1.5, -0.09], ["N", 1.99, -1.52, -0.09], ["N", -0.16, 0.01, -2.51], ["Y", 2.0, -0.01, -1.63], ["Al", 1.29, 1.68, 1.56], ["Al", 1.3, -1.69, 1.57], ["Al", -2.58, 0.0, 0.58], ["Al", -1.13, -1.64, -2.14], ["Al", -1.13, 1.65, -2.14], ["Y", -1.01, 0.0, 3.37], ["Y", 1.65, 3.2, -1.38], ["Y", 1.65, -3.22, -1.38], ["N", -3.05, 0.0, 2.44]], "-1, not settled": [["N", -0.75, 1.59, -0.72], ["Al", -2.0, -0.8, 0.95], ["N", -0.53, -2.1, 0.99], ["N", 1.64, -0.44, 1.88], ["Al", 1.43, -2.16, 1.06], ["Al", 2.23, 1.2, 1.24], ["Al", -0.25, 1.38, -2.56], ["Y", 2.53, -0.44, -1.5], ["Al", -0.13, -1.75, -2.41], ["N", 0.77, -0.16, -2.96], ["Y", -0.19, -0.35, 3.18], ["Al", -1.54, 2.89, 0.49], ["N", 3.19, 1.18, -0.28], ["N", -3.45, -0.54, -0.13], ["N", 2.82, -2.11, -0.16], ["Y", -3.05, 1.13, -1.47]]}}}, "notes": {"on all the methods": ["Charges from +6 to −4 were calculated, in a supercell of 72 atoms whose images lie 9.8 Å apart. There, at one mean-value k-point, away from Γ, VASP relaxed 120 defect structures with PBEsol, and then, with r²SCAN, the best at each charge that the defect held. A relaxation stops, often at its first step in the second functional, once it is predicted to gain under 4 meV more in the first or 8 meV in the second (16 after its first step), and that gain is counted. One that runs out of steps may have up to 50 meV left. The size correction (after Kumagai and Oba) uses a static permittivity of 9.7 to 11.6 by axis.", "Only its likeliest places were calculated, so a lower one may have been missed.", "A guest that takes a host atom's site, and leaves that atom between the others, can count as this defect too, but the search often misses such forms. The values aren't compared with those of the two as separate defects, which may cost less.", "Every value leaves out spin–orbit coupling, which in r²SCAN hardly changes the host's gap.", "The host was relaxed with its symmetry kept. On a coarser k-mesh that both codes took, VASP's gap with the supercell's PAW files differs from our DFT code's in HSE06 by −0.021 eV (−0.6%), and in DD-RSH-CAM by −0.032 eV (−0.8%).", "DD-RSH-CAM's share of exact exchange comes from the electronic permittivity in r²SCAN, and wasn't made self-consistent. Fitted to the screening in the random-phase approximation on r²SCAN's bands, its inverse range is 1.39 Å⁻¹.", "The search can miss a lower structure. In the quickest 59 settled defects of a random sample, twelve further random starting structures at each charge that they held lowered the least energy at some Fermi level by over 0.1 eV in 8, in r²SCAN's first supercell, and by up to 1.3 eV (26% of that gap). This record's search had no such random structures.", "To scale any error here, 0.1 eV is 2.7% of this crystal's gap in HSE06. The tests and other runs of ours that the methods' notes cite mostly used earlier builds of the programs."], "on r²SCAN": ["The band edges are HSE06's, by our DFT code, 3.7 eV apart, with the top placed by VASP. Aligned by the mean electrostatic potential, HSE06's valence-band top lies 0.67 eV below r²SCAN's, and its conduction-band bottom 0.05 eV above r²SCAN's, whose gap is 2.99 eV with the supercell's settings. Unless it is said below, a deep level stays put while those edges move, so its depth changes by that edge's shift.", "The defect's levels aren't settled, since at a charge of −2, −3 and −4 a rearrangement reached the far half of the cell. Started from the same rearrangement, the perfect supercell gains nothing that matters in PBEsol, so the rearrangement is the defect's own, and reaches too far for this cell.", "The study goes on without counting those runs of the defect, so none of the numbers below is settled. That leaves no calculated state at a charge of −2, though one there may be stable. It may lie far lower, so any formation energy below may be far too high, and any charge beyond those that were calculated is a guess. It takes more than one electron at once (negative U), and there the charge 0 lies 0.32 eV higher.", "At a charge of +4, it has 3 N at 1.86 to 2.13 Å, and one Al atom has moved 1.9 Å away from it. At a charge of +3, with three unpaired electrons and 86% of the atoms' spin on one Mo, it has 6 N at 2.18 to 2.45 Å, and 2 Al atoms have moved 1.0 Å away from it. At a charge of +5, with one unpaired electron and 74% of the atoms' spin on one Mo, it has 4 N at 1.85 to 2.10 Å, and one Al atom has moved 2.0 Å away from it. At a charge of +6, it has 4 N at 1.83 to 1.99 Å, and one Y atom has moved 1.9 Å away from it.", "Where the energy is below zero, the defect would form until it had moved the Fermi level.", "At a charge of +3 the defect can capture an electron from the conduction-band bottom, which frees 2.09 eV. Its luminescence isn't settled, since its levels aren't, so these numbers are only for information. The atoms then move, by 1.8 amu^½ Å in mass-weighted distance, and give 0.52 eV to phonons, so the emission peaks at 1.58 eV. Of that relaxation, 0.20 eV is the correction for the cell's size, mostly for the ions' polarisation beyond it. The motion and its forces are only those within the cell. By the forces that set off that motion, the phonons' mean energy is 65 meV, and so the Huang–Rhys factor is 7.9. That makes the band 0.43 eV wide at half its height in the cold, and 0.47 eV at 300 K. The two states' parabolas cross 1.2 eV up, which is the classical barrier to capture without light. Any error in HSE06's gap passes into these energies.", "At a charge of +6, −2, −3 and −4 at least one starting structure didn't settle, or moved atoms too far out for this cell, and is left out. Where Mo has a partly filled d or f shell, its levels are less sure, since r²SCAN misplaces such a shell. The spin isn't settled, since with two unpaired electrons the charge of +4 lies only about 0.02 eV higher than with none; and with one unpaired electron the charge of +3 lies only about 0.06 eV higher than with three. That near the valence-band top, and at so high a charge, (+6/+5) may not lie in the gap at all, given the error of the correction for the cell's size. At a charge of +6 the correction for the cell's size is 7.3 eV. It takes the charge as a point, and hasn't been tested here at so high a charge, so what rests on that state is less sure than usual.", "These further numbers aren't settled. States at a charge of −2, −3 and −4 aren't counted, since a rearrangement reached the far half of the cell. If they are counted, then by r²SCAN's own states, at +6, +5, +4, +3, +2, +1, 0, −1, −2, −3 and −4, (+1/−2) lies 0.75 eV below the conduction-band bottom, the uncounted state at a charge of −3 misses being stable by 0.34 eV and the uncounted state at a charge of −4 misses being stable by 0.24 eV.", "The chemical potentials rest on energies at 0 K in r²SCAN, by our DFT code, of the elements, the host and any competing phases, each relaxed within its symmetry and searched for lower magnetic states in small cells. Those phases were picked from lists of known and predicted crystals by earlier calculations and learned potentials' estimates, so one may have been missed. Unmeasured cells that seem to be only the host with a little of the guest weren't counted.", "At a charge of +5 it has pushed one Al so far that it may have taken that atom's site, and left that atom as the interstitial. The two may then cost less apart.", "Only the nearest neighbours are listed, so longer bonds may be left out."], "on HSE06": ["The defect's levels aren't settled, since at a charge of −2, −3 and −4 a rearrangement reached the far half of the cell. Started from the same rearrangement, the perfect supercell gains nothing that matters in PBEsol, so the rearrangement is the defect's own, and reaches too far for this cell. The study goes on without counting those runs of the defect, so none of the numbers below is settled. That leaves no calculated state at a charge of −2, though one there may be stable. It may lie far lower, so any formation energy below may be far too high, and any charge beyond those that were calculated is a guess.", "Our DFT code then relaxed the perfect cell and 16 of the defect's structures in HSE06, on the same lattice. The perfect cell's atoms moved by up to 0.01 Å, which gained 0.02 eV, and the defect's structures were given the same moves beforehand. The valence-band top and the gap of 3.73 eV are HSE06's by our DFT code for the crystal's own cell, whose atoms were relaxed likewise, but on a k-mesh and with its symmetry kept. That widened the gap by 0.02 eV.", "At each structure's end our DFT code searched for a lower electronic state, with the net spin free. The atoms were held in that search, so it can miss a state that is lower only once they have moved. For the states that count it found none more than 0.03 eV lower.", "It takes more than one electron at once (negative U), and there the charge 0 lies 0.31 eV higher.", "At a charge of +4, with two unpaired electrons and 71% of the atoms' spin on one Mo, it has 4 N at 1.87 to 2.20 Å, and one Al atom has moved 1.9 Å away from it. At a charge of +5, with one unpaired electron and 64% of the atoms' spin on one Mo, it has 4 N at 1.84 to 2.07 Å, and one Al atom has moved 2.0 Å away from it. At a charge of +3, with three unpaired electrons and 73% of the atoms' spin on one Mo, it has 6 N at 2.16 to 2.44 Å, and 2 Al atoms have moved 1.0 Å away from it. At a charge of +1, with one unpaired electron and 76% of the atoms' spin on one Mo, it has 6 N at 2.33 to 2.49 Å, 1 Y at 2.58 Å and 3 Al at 2.65 Å, and 2 Al atoms have moved 1.1 Å away from it.", "The defect's own relaxation in HSE06 gained 0.03 eV at +6, 0.03 eV at +5, 0.02 eV at +4, 0.02 eV at +3, 0.03 eV at +2, 0.02 eV at +1, 0.03 eV at 0, 0.03 eV at −1, 0.02 eV at −3 and 0.02 eV at −4.", "At a charge of +3 the defect can capture an electron from the conduction-band bottom, which frees 2.18 eV. Its luminescence isn't settled, since its levels aren't, so these numbers are only for information. The atoms then move, by 1.8 amu^½ Å in mass-weighted distance, and give 0.59 eV to phonons, so the emission peaks at 1.59 eV. Of that relaxation, 0.19 eV is the correction for the cell's size, mostly for the ions' polarisation beyond it. The motion and its forces are only those within the cell. By the forces that set off that motion, the phonons' mean energy is 70 meV, and so the Huang–Rhys factor is 8.5. That makes the band 0.48 eV wide at half its height in the cold, and 0.51 eV at 300 K. The two states' parabolas cross 1.1 eV up, which is the classical barrier to capture without light. Any error in HSE06's gap passes into these energies.", "At a charge of +6, −2, −3 and −4 at least one starting structure didn't settle, or moved atoms too far out for this cell, and is left out. Where Mo has a partly filled d or f shell, its levels are less sure, since its starting structures and spins come from semilocal functionals, and a hybrid too can misplace such a shell. At a charge of +5 the correction for the cell's size is 4.2 eV. It takes the charge as a point, and hasn't been tested here at so high a charge, so what rests on that state is less sure than usual.", "These further numbers aren't settled. States at a charge of −2, −3 and −4 aren't counted, since a rearrangement reached the far half of the cell before the hybrid's own relaxation. If they are counted, then by HSE06's own states, at +6, +5, +4, +3, +2, +1, 0, −1, −2, −3 and −4, (+1/−2) lies 0.80 eV below the conduction-band bottom, the uncounted state at a charge of −3 misses being stable by 0.40 eV and the uncounted state at a charge of −4 misses being stable by 0.20 eV.", "At a charge of +5 it has pushed one Al so far that it may have taken that atom's site, and left that atom as the interstitial. The two may then cost less apart.", "Only the nearest neighbours are listed, so longer bonds may be left out."], "on DD-RSH-CAM": ["The defect's levels aren't settled, since at a charge of −2, −3 and −4 a rearrangement reached the far half of the cell. Started from the same rearrangement, the perfect supercell gains nothing that matters in PBEsol, so the rearrangement is the defect's own, and reaches too far for this cell. The study goes on without counting those runs of the defect, so none of the numbers below is settled. That leaves no calculated state at a charge of −2, though one there may be stable. It may lie far lower, so any formation energy below may be far too high, and any charge beyond those that were calculated is a guess.", "Our DFT code then relaxed the perfect cell and 16 of the defect's structures in DD-RSH-CAM, on the same lattice. The perfect cell's atoms moved by up to 0.01 Å, which gained 0.03 eV, and the defect's structures were given the same moves beforehand. The valence-band top and the gap of 4.26 eV are DD-RSH-CAM's by our DFT code for the crystal's own cell, whose atoms were relaxed likewise, but on a k-mesh and with its symmetry kept. That widened the gap by 0.04 eV. DD-RSH-CAM's share of exact exchange falls from 100% at short range to 20% at long range, which is the inverse of the crystal's electronic permittivity, and is half way between at 0.3 Å.", "At each structure's end our DFT code searched for a lower electronic state, with the net spin free. The atoms were held in that search, so it can miss a state that is lower only once they have moved. For the states that count it found none more than 0.03 eV lower.", "Its levels in DD-RSH-CAM aren't settled, since not every run finished soundly.", "That puts (+6/+5) 3.47 eV, (+5/+4) 2.91 eV, (+4/+3) 2.22 eV, (+3/+2) 2.09 eV, (+2/+1) 1.46 eV and (+1/−1) 0.71 eV below HSE06's conduction-band bottom.", "These further numbers aren't settled. A state at a charge of −1 isn't counted, since in the hybrid even the atoms far from the defect moved a long way. States at a charge of −2, −3 and −4 aren't counted, since a rearrangement reached the far half of the cell before the hybrid's own relaxation. If they are counted, then by DD-RSH-CAM's own states, at +6, +5, +4, +3, +2, +1, 0, −1, −2, −3 and −4, (+6/+5) lies 0.28 eV above the valence-band top, (+5/+4) lies 0.95 eV above the valence-band top, (+4/+3) lies 1.85 eV above the valence-band top, (+3/+2) lies 2.06 eV above the valence-band top, (+2/+1) lies 1.48 eV below the conduction-band bottom, (+1/−1) lies 0.90 eV below the conduction-band bottom, (−1/−2) lies 0.87 eV below the conduction-band bottom, the uncounted state at a charge of −3 misses being stable by 0.35 eV and the uncounted state at a charge of −4 misses being stable by 0.17 eV."]}, "run_times": ["HSE06 single point, with a search for lower states, in our DFT code, 2 runs (72 to 73 atoms): 175 to 784 s each on 8 vCPUs (AMD EPYC, Intel Xeon).", "HSE06 relaxation, with a search for lower states, in our DFT code, 17 runs (72 to 73 atoms): 117 to 3,162 s each on 8 vCPUs (AMD EPYC, Intel Xeon).", "HSE06 band edges of the host in our DFT code (8 atoms): 15 s on 16 vCPUs (AMD EPYC).", "HSE06 relaxation of the host's own cell in our DFT code (8 atoms): 34 s on 8 vCPUs (AMD EPYC).", "HSE06 band edges of the host in our DFT code (8 atoms): 35 s on 8 vCPUs (Intel Xeon).", "DD-RSH-CAM single point, with a search for lower states, in our DFT code (72 atoms): 261 s on 8 vCPUs (AMD EPYC).", "DD-RSH-CAM relaxation, with a search for lower states, in our DFT code, 17 runs (72 to 73 atoms): 179 to 5,782 s each on 8 vCPUs (AMD EPYC, Intel Xeon).", "DD-RSH-CAM band edges of the host in our DFT code (8 atoms): 25 s on 16 vCPUs (AMD EPYC).", "DD-RSH-CAM relaxation of the host's own cell in our DFT code (8 atoms): 42 s on 8 vCPUs (AMD EPYC).", "DD-RSH-CAM band edges of the host in our DFT code (8 atoms): 39 s on 8 vCPUs (AMD EPYC)."]}